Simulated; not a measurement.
{"formula": "Hf2TaMn9", "space_group": "R-3m", "property": "magnetocrystalline anisotropy and orbital moments", "method": {"name": "r²SCAN with spin–orbit coupling, in the projected form, by second variation, summed by tetrahedra, without the spins' canting", "program": "dft", "known_error": "On 20 ferromagnetic metals in our tests, given their measured structures and orders, it had the measured easy direction for 16 and the anisotropy constant within a factor of two for 10, but another order can reverse its sign. r²SCAN has no unique form for spins that can tilt. On 60 random magnets with small cells, in the DFT code but with smearing, older PAW data and coarser k-meshes, the spin–orbit part in its multicollinear form, which we trust less, differed from the projected form's by a median of 21%, and had the other sign for 6."}, "notes": ["With so heavy an element, second variation can be a third off a self-consistent result.", "The anisotropy is for 0 K, and includes the dipolar energy. We haven't tested the orbital moments against measurements.", "The remaining notes are on the crystal's structure and ground state.", "A non-collinear magnetic order, of which none was calculated, may be lower.", "r²SCAN can give a metal moments that are too large, or that the real one lacks, and can choose the wrong order.", "r²SCAN's large moments on Mn made several metals' volumes over 5% too large in our tests."], "caution": "The crystal's structure or ground state is in some doubt; see the notes after the results.", "structure": {"cell": {"a": 5.086, "c": 24.132}, "sites": [["Hf", "6c", 0, 0, 0.1386], ["Ta", "3a", 0, 0, 0], ["Mn", "3b", 0, 0, 0.5], ["Mn", "6c", 0, 0, 0.336], ["Mn", "18h", 0.1621, 0.8379, 0.2494]], "relaxed_in": "r²SCAN", "starting_structure": "a calculated one from the Alexandria database"}, "values": {"anisotropy_constant_MJ_per_m3": 1.4, "anisotropy_energy_meV_per_magnetic_atom": 0.17, "easy_axis": "[0.50 1 −0.03]", "hard_axis": "[0.43 0.87 1]", "direction_is_clear_of_the_k_point_error": true, "orbital_moments_μB": {"spins along [0.50 1 −0.03]": {"Hf": -0.026, "Mn1": -0.016, "Mn2": 0.003, "Mn3": -0.002}, "spins along a": {"Hf": -0.023, "Mn1": -0.004, "Mn2": 0.0, "Mn3": 0.001}}}, "ground_state": {"method": "r²SCAN", "program": "dft", "energy_above_hull_meV_per_atom": 136, "magnetic_order": "antiferromagnetic"}, "notes_on_the_results": {"notes": ["In the calculated order, spins are opposed in 2/3 of the Mn3–Mn3 pairs at 2.47 Å and in all of the Mn2–Mn3 pairs at 2.48 Å. An element's sites are numbered as they come in the structure. The real crystal's pattern can be another.", "Spin–orbit coupling is added to the collinear state by second variation. In r²SCAN the spin moments within atomic spheres are Hf ±0.19; Mn1 ±2.95; Mn2 ±3.18; Mn3 ±3.10 and ±2.90 μB.", "The easiest direction is [0.50 1 −0.03]. Spins along a cost 0.175 meV per magnetic atom more, and along [0.43 0.87 1], the hardest, 0.402. The barrier between the first two is K = 1.40 MJ/m³, to within about 0.06 from the k-points and how they are summed. The order has less symmetry than the crystal, and this is for the domain whose spins are reversed by the shortest step along [110] and kept by that along a.", "In meV per magnetic atom, the energy along a less that along [0.50 1 −0.03] is made of +0.219 from spin–orbit coupling in second variation with smearing, −0.015 from removing the smearing and −0.029 from the dipolar fields between the atoms (without a sample's shape). Half the change in each element's spin–orbit energy is Hf +0.047, Ta +0.223, Mn −0.052. That splits what two elements cause together equally between them, and would add up to the first part if second order were exact.", "Orbital moments are means over a site's atoms, projected on orthogonalised (Löwdin) atomic orbitals, in second variation, and positive where parallel to the atom's spin.", "The dipolar part is summed over the spin density of the run without spin–orbit coupling. It leaves out each atom's field on itself, taking an atom to be all the points that lie nearest to it. With touching spheres as the atoms, it would be −0.027 meV per magnetic atom, in place of −0.029.", "In its projected form, r²SCAN sees the spin density only along the direction that is being tested, so a tilt of the spins away from that direction has no exchange field. Symmetry lets the spins cant when they lie along some of these directions. The projected form leaves out the energy of that canting, which can exceed the whole anisotropy, and reverse its sign.", "The finest k-mesh has 1,024 points. The directions' energies are summed on it by tetrahedra, which have no smearing but converge more slowly with the k-mesh. The density, the spin and orbital moments and the elements' shares have a Gaussian smearing of 0.1 eV. The PAW data and the cutoff, of 528 eV, are the defaults of the DFT code.", "The remaining notes are on the crystal's structure and ground state.", "In its magnetic order, a distortion strains the crystal by up to 1.9% and shifts atoms by up to 0.08 Å, which is averaged out in the structure that is given."]}, "run_times": {"this_property": ["r²SCAN single point (24 atoms, 128 k-points, spin-polarised): 3.1 min on 16 vCPUs (Intel Xeon).", "NumPy and SciPy, dipolar sum over the spin density: 23 s on 16 vCPUs (Intel Xeon).", "r²SCAN single point with force-theorem magnetic anisotropy, continued from the converged state, 2 runs (24 atoms, 128 k-points, spin-polarised): 12 min and 41 min (1,024-point k-mesh for the non-self-consistent bands) on 16 vCPUs (Intel Xeon).", "Together these used 15 vCPU-hours."]}}